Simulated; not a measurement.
{"formula": "Ca4Ti3SnSi4O20", "space_group": "P-1", "property": "relaxed structure and formation energy", "method": {"name": "r²SCAN", "program": "dft", "known_error": "On oxides and halides in our tests, it missed measured formation enthalpies by 0.07 eV per atom and volumes by 1% on average. Its competing phases and elements may have used any of our builds. Put on one zero, their energies agreed within 0.13 meV per atom in nine of ten, but about one magnetic run in fifty ended in another state."}, "notes": ["A learned potential took the relaxation's first steps, and DFT finished it. No distortion of lower symmetry was looked for, except any that an order of spins or orbitals brings, so the crystal may be unstable against one.", "The values with spin–orbit coupling rest on a further run, with no atom moved. All the others leave it out.", "The hull is built from a list of measured and predicted phases of these elements, in the same method. Most of those were relaxed by a learned potential and then loosely by DFT, which in a few left the potential's cell as it was.", "In our tests the cohesive energies of 22 transition metals missed by 0.4 eV per atom on average, and a compound carries its elements' errors in proportion.", "A label such as Ca1 counts that element's sites, in the structure's order.", "Our list of phases has no other structure of this formula, so none was compared.", "The relaxed crystal is itself among the listed phases, one from the Materials Project.", "In a wide-gap oxide of Ti, V, Nb, Ta, Mo or W, the gap in r²SCAN is typically 0 to 15% below the measured edge of absorption, by our tests."], "caution": "Some of these results are doubtful; see the notes after them.", "values": {"formation_energy_eV_per_atom": -3.179, "energy_above_hull_meV_per_atom": 1, "cohesive_energy_eV_per_atom": 6.34, "band_gap_eV": 3.64, "density_g_per_cm3": 3.79, "volume_Å3_per_atom": 11.69, "magnetic_order": "none", "formation_energy_with_spin_orbit_eV_per_atom": -3.178, "band_gap_with_spin_orbit_eV": 3.64, "dimensions_of_bonding": 3, "is_polar": false, "nearest_neighbours_Å": {"Si–O": 1.63, "Ti–O": 1.85, "Sn–O": 1.97, "Ca–O": 2.24}, "neighbours": {"Ca1 and Ca2": "8 O (7 at 2.24 to 2.79 and 1 at 3.10 to 3.13 Å) and 1 Si at 3.05 to 3.07 Å [1 more O at 3.31 to 3.34 Å]", "Ti1 and Ti2": "6 O at 1.85 to 2.04 Å [TiO₆ octahedron, uneven bonds, angles 87 to 93°]", "Sn": "6 O (2 at 1.97, 2 at 2.07 and 2 at 2.09 Å) [SnO₆ octahedron]", "Si1 and Si2": "4 O at 1.63 to 1.64 Å [SiO₄ tetrahedron, angles 103 to 113°]", "O1, O6 and O10": "1 Si at 1.64 Å, 1 Ti at 2.02 to 2.04 Å (Si–O–Ti 127 to 128°) and 2 Ca at 2.41 to 2.62 Å", "O2 and O9": "1 Si at 1.64 Å, 1 Ti at 2.00 Å (Si–O–Ti 139 to 142°) and 2 Ca (1 at 2.42 to 2.44 and 1 at 3.10 to 3.13 Å)", "O3": "2 Ti at 1.86 and 1.87 Å (141° apart) and 1 Ca at 2.26 Å", "O4": "1 Si at 1.63 Å, 1 Ti at 1.98 Å (Si–O–Ti 142°) and 1 Ca at 2.40 Å", "O5": "1 Si at 1.64 Å, 1 Sn at 2.09 Å (Si–O–Sn 126°) and 2 Ca at 2.43 and 2.79 Å", "O7": "1 Si at 1.63 Å, 1 Sn at 2.07 Å (Si–O–Sn 140°) and 1 Ca at 2.39 Å", "O8": "1 Ti at 1.85 Å, 1 Sn at 1.97 Å (Ti–O–Sn 139°) and 1 Ca at 2.24 Å"}, "shortest_distances_of_other_pairs_Å": {"Ti–Si": 3.28, "Sn–Si": 3.32, "Ca–Ti": 3.35, "Ca–Sn": 3.43, "Ti–Ti": 3.51, "Ti–Sn": 3.57, "Si–Si": 3.89, "Ca–Ca": 3.92}, "lowest_mixture_of_other_formulas": [{"formula": "CaTiSiO5", "space_group": "P2_1/c", "share_of_atoms": 0.75, "formation_energy_eV_per_atom": -3.323, "structure_is_from": "the Materials Project"}, {"formula": "CaSnSiO5", "space_group": "C2/c", "share_of_atoms": 0.25, "formation_energy_eV_per_atom": -2.752, "structure_is_from": "the Materials Project"}], "energy_above_that_mixture_meV_per_atom": 1}, "structure": {"cell": {"a": 5.46, "b": 5.493, "c": 13.005, "alpha": 92.21, "beta": 92.6, "gamma": 105.9}, "sites": [["Ca", "2i", 0.0366, 0.7052, 0.3649], ["Ca", "2i", 0.4607, 0.8037, 0.1268], ["Ti", "1a", 0, 0, 0], ["Ti", "2i", 0.247, 0.2538, 0.2472], ["Sn", "1h", 0.5, 0.5, 0.5], ["Si", "2i", 0.1955, 0.5544, 0.8776], ["Si", "2i", 0.3055, 0.9402, 0.6282], ["O", "2i", 0.0811, 0.5077, 0.1875], ["O", "2i", 0.0941, 0.9534, 0.712], ["O", "2i", 0.1953, 0.055, 0.1243], ["O", "2i", 0.2078, 0.33, 0.9547], ["O", "2i", 0.2369, 0.6677, 0.5626], ["O", "2i", 0.2544, 0.8259, 0.9439], ["O", "2i", 0.2846, 0.1578, 0.549], ["O", "2i", 0.291, 0.4467, 0.3695], ["O", "2i", 0.414, 0.546, 0.7965], ["O", "2i", 0.415, 1.0003, 0.3092]], "relaxed_in": "r²SCAN", "before_relaxation": {"source": "a calculated one from the Materials Project", "space_group": "P-1", "cell": {"a": 5.538, "b": 5.543, "c": 13.138, "alpha": 92.38, "beta": 92.22, "gamma": 105.7}, "sites": [["Ca", "2i", 0.0462, 0.7107, 0.3709], ["Ca", "2i", 0.4544, 0.796, 0.1243], ["Ti", "1a", 0, 0, 0], ["Ti", "2i", 0.2481, 0.2514, 0.2477], ["Sn", "1h", 0.5, 0.5, 0.5], ["Si", "2i", 0.1944, 0.5566, 0.8759], ["Si", "2i", 0.3024, 0.941, 0.6276], ["O", "2i", 0.079, 0.5041, 0.1896], ["O", "2i", 0.085, 0.9565, 0.7085], ["O", "2i", 0.1956, 0.0543, 0.1239], ["O", "2i", 0.2031, 0.3321, 0.9539], ["O", "2i", 0.2329, 0.6682, 0.5618], ["O", "2i", 0.2539, 0.8294, 0.9417], ["O", "2i", 0.283, 0.156, 0.5467], ["O", "2i", 0.2944, 0.4476, 0.3694], ["O", "2i", 0.4178, 0.5481, 0.7973], ["O", "2i", 0.4219, 0.9996, 0.309]]}}, "notes_on_the_results": {"notes": ["Through its 8 O, Ca1 shares edges with 3 Ca, 2 Ti, 2 Sn and 2 Si, and corners with 1 Ti and 3 Si. Through its 8 O, Ca2 shares edges with 3 Ca, 4 Ti and 2 Si, and corners with 1 Ti and 3 Si. Through its 6 O, Ti1 shares edges with 4 Ca, and corners with 2 Ti (Ti–O–Ti 141°) and 4 Si. Through its 6 O, Ti2 shares edges with 4 Ca, and corners with 2 Ca, 1 Ti (Ti–O–Ti 141°), 1 Sn and 4 Si. Through its 6 O, Sn shares edges with 4 Ca, and corners with 2 Ti and 4 Si. Through its 4 O, Si1 shares edges with 2 Ca, and corners with 3 Ca and 4 Ti. Through its 4 O, Si2 shares edges with 2 Ca, and corners with 3 Ca, 2 Ti and 2 Sn.", "The formation energy is relative to fcc Ca, ω-Ti (lower in r²SCAN than its usual form), grey Sn, diamond Si and O₂ molecules.", "No moments survive from a start with parallel spins.", "Whether the band gap is direct is left open, since the calculated cell is nearly 2 copies of a smaller one, whose bands it folds together."]}, "run_times": {"relaxation_and_ground_state": ["The learned potential PET-MAD, first guess at the structure, which DFT may not use (32 atoms): 17 s on 4 vCPUs (Intel Xeon).", "r²SCAN single point, 2 runs (32 atoms): 9 s (30 k-points, spin-polarised) and 16 s (120 k-points) on 16 vCPUs (AMD EPYC).", "r²SCAN single point (32 atoms, 18 k-points): 13 s on 4 vCPUs (AMD EPYC 9R45).", "r²SCAN relaxation (32 atoms, 30 k-points, 6 steps): 12 s on 16 vCPUs (AMD EPYC).", "r²SCAN single point with band energies, 3 runs (32 atoms, 30 k-points): from 11 s (bands at 53 k-points) to 21 s (bands at 30 k-points) on 16 vCPUs (AMD EPYC), summing to 52 s.", "r²SCAN+SOC single point with band energies (32 atoms, 18 k-points, bands at 11 k-points): 4 s on one H100 GPU.", "Together these used 26 vCPU-minutes and 4 s of an H100."]}}